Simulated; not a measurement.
{"formula": "TaV2AuN", "space_group": "P4/mmm", "property": "plasma frequency and Fermi velocity", "method": {"name": "r²SCAN", "program": "The DFT code and BoltzTraP2 26.3.1", "known_error": "In our tests on 28 metals, its plasma frequencies missed the measured ones by 13% in the median and were mostly too high, most of all in the magnets Fe and FeSn, at 1.7 and 2.6 times the measured."}, "notes": ["BoltzTraP2 interpolated the bands from 246 irreducible k-points. The sums over the Fermi surface are at 300 K, without spin–orbit coupling, averaged over magnetic domains. The plasma frequency is Drude's, unscreened. All electrons are taken to have one mean free path λ, which isn't calculated. Correlations that make electrons heavier are left out.", "These are the figures of the magnetic order that is given, and can change much with that order.", "The remaining notes are on the crystal's structure and ground state.", "r²SCAN can give a metal moments that are too large, or that the real one lacks, and can choose the wrong order."], "caution": "The crystal's structure or ground state is in some doubt; see the notes after the results.", "structure": {"cell": {"a": 4.038, "c": 4.197}, "sites": [["Ta", "1a", 0, 0, 0], ["V", "2e", 0, 0.5, 0.5], ["Au", "1c", 0.5, 0.5, 0], ["N", "1b", 0, 0, 0.5]], "relaxed_in": "r²SCAN", "starting_structure": "a calculated one from the Alexandria database"}, "values": {"plasma_frequency_eV": 3.14, "rms_fermi_velocity_1e5_m_per_s": 3.13, "resistivity_times_mean_free_path_1e-16_ohm_m2": 16.7, "lowest_plasma_frequency_eV": 2.73, "highest_plasma_frequency_eV": 3.33, "resistivity_times_mean_free_path_along_best_axis_1e-16_ohm_m2": 15.1, "resistivity_times_mean_free_path_along_worst_axis_1e-16_ohm_m2": 20.9}, "ground_state": {"method": "r²SCAN", "program": "dft", "energy_above_hull_meV_per_atom": 20, "magnetic_order": "antiferromagnetic"}, "notes_on_the_results": {"notes": ["The plasma frequency is 3.33 eV in the ab plane and 2.73 along c, with a root mean square of 3.14. On their own k-mesh, these sums have 0.53 states per eV and atom at the Fermi level.", "The resistivity times λ is 15.1 × 10⁻¹⁶ Ω m² in the ab plane and 20.9 along c, with a harmonic mean of 16.7.", "The remaining notes are on the crystal's structure and ground state.", "In its magnetic order, a distortion strains the crystal by up to 0.7%, which is averaged out in the structure that is given."]}, "run_times": {"this_property": ["r²SCAN single point with band energies, 3 runs (10 atoms, 648 k-points, spin-polarised): from 17 s (bands at 112 k-points) to 54 s (bands at 320 k-points) on 16 vCPUs, summing to 94 s.", "BoltzTraP2, band interpolation and Boltzmann transport, 2 runs (10 atoms, 12 bands): 4 s (112 irreducible k-points) and 5 s (246 irreducible k-points) on 4 vCPUs (AMD EPYC).", "Together these used 26 vCPU-minutes."]}}